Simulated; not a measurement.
{"formula": "Ba4YRu3O12", "space_group": "Cm", "property": "refractive index and optical absorption", "method": {"name": "r²SCAN by independent particles, moved to HSE06's gap, without excitons, local fields, phonons or spin–orbit coupling", "program": "dft", "known_error": "We have no test on magnets, and in our tests on 54 other crystals with direct gaps over 1.2 eV, it missed the refractive index measured below the gap by 3% on average."}, "notes": ["The onsets share the error of HSE06's gap. In our one test on a magnet of a 4d or 5d metal HSE06's gap was about 2 eV wider than the measured one, and in 44 magnetic insulators of 3d metals it missed by 0.7 eV on average.", "The remaining notes are on the crystal's structure and ground state.", "The crystal's structure is within 0.1 Å of space group C2/m.", "r²SCAN can choose the wrong magnetic order, or give one to a crystal that really has none."], "caution": "Some of these results are doubtful; see the notes after them.", "structure": {"cell": {"a": 10.228, "b": 5.876, "c": 10.216, "beta": 108.63}, "sites": [["Ba", "2a", 0, 0, 0], ["Ba", "2a", 0.1566, 0, 0.4605], ["Ba", "2a", 0.414, 0, 0.243], ["Ba", "2a", 0.5739, 0, 0.7069], ["Y", "2a", 0.2866, 0, 0.8531], ["Ru", "2a", 0.6956, 0, 0.0932], ["Ru", "2a", 0.7858, 0, 0.3516], ["Ru", "2a", 0.8778, 0, 0.6128], ["O", "2a", 0.073, 0, 0.7093], ["O", "2a", 0.5, 0, 0.9974], ["O", "2a", 0.6786, 0, 0.49], ["O", "2a", 0.895, 0, 0.2155], ["O", "4b", 0.1664, 0.2639, 0.2288], ["O", "4b", 0.2304, 0.2646, 0.9782], ["O", "4b", 0.3431, 0.2644, 0.727], ["O", "4b", 0.4079, 0.2694, 0.4763]], "relaxed_in": "r²SCAN", "starting_structure": "a guess, made by putting other elements into another crystal's structure, and relaxing or resizing it with learned potentials"}, "values": {"refractive_index_at_long_wavelengths": 2.48, "electronic_permittivity": 6.23, "refractive_index_at_589_nm": 3.24, "refractive_index_at_589_nm_by_polarisation": {"along b": 2.52, "along a": 2.7, "perpendicular to the ab plane": 4.51}, "birefringence_at_long_wavelengths": 0.63, "birefringence_at_589_nm": 1.989, "abbe_number": null, "onset_of_direct_absorption_at_1_per_μm_eV": 1.74, "onset_above_band_gap_eV": 0.12, "onset_of_direct_absorption_at_10_per_μm_eV": 1.81, "direct_absorption_at_589_nm_per_μm": 12, "efficiency_of_an_ideal_solar_cell_0.5_μm_thick_by_direct_absorption_percent": 26.7}, "ground_state": {"method": "r²SCAN", "program": "dft", "energy_above_hull_meV_per_atom": 5, "magnetic_order": "antiferromagnetic"}, "notes_on_the_results": {"notes": ["Every transition is moved up by 1.23 eV, which makes the least direct gap 1.63 eV, as in HSE06. That is also its band gap, to within 0.02 eV.", "The transition across r²SCAN's least direct gap is forbidden or nearly so: its Kane energy 2|p|²/m is under 0.01 eV. No transition at that point up to 3.0 eV higher has a mean Kane energy of 1 eV.", "Some polarisation reaches 1 per μm at 1.66 eV, and at 1.77 eV all of them do, a spread of 0.11 eV. The first polarisation lies along b and the last at 15° from a, 90° apart. In between, the strongest absorption falls back to 0.66 per μm, at 1.72 eV.", "Up to 9 eV, the mean ε₂, smoothed by 0.1 eV, has 7 peaks, of which the lowest in energy and the most prominent are 4.2 at 2.2 eV, 6.2 at 2.7 eV, 3.4 at 4.6 eV and 6.6 at 8.0 eV.", "Light of 589 nm lies above the direct gap, so the index there is the real part of a complex one, which we haven't tested and which can change fast with the wavelength. The mean index rises by 0.4193 from 656 to 486 nm, for an Abbe number of 5.4, which doesn't count, since the crystal absorbs at or near those wavelengths.", "The mean indices, the absorption, its onsets and the efficiency are from n and k averaged over the three principal polarisations, whose permittivities are the eigenvalues of the complex tensor. The electronic permittivity is the mean of those eigenvalues in the static limit, and so needn't be the mean index squared. At 589 nm the three polarisations have indices of 2.52, 2.71 and 4.50, and coefficients 4πk/λ of 5.9, 8.5 and 21 per μm. The onsets that are given for single polarisations are for linear ones, which needn't be these. Where the polarisations differ much, a real film or powder can be far from their mean, depending on its grains' size and orientation.", "Sunlight (AM1.5G) offers 24.8 mA/cm² above the band gap of 1.62 eV, of which a film 500 nm thick on a mirror, with no reflection at its front, absorbs 22.0. With only the radiative loss of a perfect absorber with that gap, a film's efficiency would be 26.7%. That is as uncertain as the absorption near the edge.", "The shift exceeds the gap that it corrects, so the strength of the absorption near the edge is uncertain. Where that absorption is strong, the index is uncertain too, even at long wavelengths. In a magnet one shift for all transitions is crude, and those within an ion's own shell, which colour many such crystals, are missing.", "HSE06 can hold up moments and open a false gap in a compound of a 4d or 5d metal that is really a metal, as many ruthenates and molybdates are.", "The remaining notes are on the crystal's structure and ground state.", "The crystal's relaxation began in space group R-3m with 20 atoms in the primitive cell, and didn't keep that symmetry.", "Without a U, the gap in r²SCAN of a compound with moments on an open d shell can be several times too narrow.", "The ground state leaves out spin–orbit coupling, which is strong on Ru, and can change or remove the moments, and with them the order and any gap."]}, "run_times": {"this_property": ["HSE06 single point with band energies (40 atoms, 12 k-points, bands at 4 k-points, spin-polarised): 95 s on 32 vCPUs (AMD EPYC).", "r²SCAN single point with independent-particle optics (40 atoms, 80 k-points, 374 bands, k·p interpolation between the k-points, spin-polarised): 6.8 min on 16 vCPUs (AMD EPYC).", "r²SCAN single point with independent-particle optics (40 atoms, 80 k-points, 1 k-point for the optics, 126 empty bands, spin-polarised): 3.9 min on 16 vCPUs (AMD EPYC).", "Together these used 3.7 vCPU-hours."]}}